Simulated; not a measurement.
{"title": "SiH₂(g) + H* → SiH₃*, at a surface Si atom on H-covered Si(110)", "sort": "insertion in a surface bond", "process": "epitaxy on Si from the vapour, or its doping, pretreatment or contamination", "equation": "SiH₂(g) + H* → SiH₃*", "surface": "H-covered Si(110): unreconstructed. Each dangling bond bears H. The site is a surface Si atom. In the equation, * marks a group on the surface.", "molecules": ["silylene"], "series": [{"series": "insertion in a surface bond, as the face changes (reaction: SiH₂(g) + H* → SiH₃*; crystal: Si; cover of the other sites: H)", "what_changes": "the face", "here": "(110), at a surface Si atom"}, {"series": "insertion in a surface bond, as the reaction changes (crystal: Si; face: (110); cover of the other sites: H; at a surface Si atom)", "what_changes": "the reaction", "here": "SiH₂(g) + H* → SiH₃*"}, {"series": "insertion in a surface bond, as the crystal changes (reaction: SiH₂(g) + H* → SiH₃*; face: (110); cover of the other sites: H)", "what_changes": "the crystal", "here": "Si, at a surface Si atom"}], "method": {"slab": "The slab has 5 atomic layers, and was built at the bulk's r²SCAN+rVV10 lattice constants. Its lowest layer is held, as is the underside's ending of H. The top's reconstruction and cover were chosen, and weren't tested against others. For this record DFT relaxed all but the 24 held atoms of the slab's 84 (Si₆₀H₂₄), in a periodic cell of 11.53 by 10.87 Å at 90° (1.25 nm²) that is 25 Å high.", "dft": "Plane-wave PAW DFT in our DFT code, with a cutoff of 510 eV (around which the plane waves fade out), a 2×2 mesh of k-points shifted from Γ by 0.5 and 0.5 of a step, Gaussian smearing of 0.02 eV and a dipole correction. Each gas is one molecule in a box, at the same cutoff. Structures were converged on r²SCAN+rVV10's own forces, to 0.03 eV/Å unless a doubt says otherwise, by our optimiser, in which a learned potential only chooses the next point. Each energy is then a single point with a search for lower electronic states, magnetic ones included. The values in HSE06-D3(BJ), rev-vdW-DF2, RPBE and ωB97M-V are such single points on r²SCAN+rVV10's structures, and not those methods' own minima or saddles. RPBE has no dispersion term, so can put a state that dispersion binds, as it does a large adsorbed molecule, far too high.", "search": "Paths were searched with the potential PET-MAD (PET-MAD-S 1.6, learned from r²SCAN without spin), with D3(BJ) added. From 1 choice of reacting atoms it relaxed 106 poses with the bonds half made, tried to climb from 12 of them to saddles, and drove the bonds from 10 other starts, and found 18 paths, repeats included. One of the lowest paths was then tried in DFT. A lower path, or another reaction altogether, may exist. Any barrier between the gas and the path's start wasn't searched for in DFT.", "clusters": "A value “on a cluster” is the slab's in ωB97M-V, plus the named method's less ωB97M-V's on H12Si5, which is cut from each structure around the reacting atoms, with H on its 7 cut bonds. A gas is its own cluster. Those runs are our DFT code's, all-electron and scalar-relativistic, with the functionals in x2c-TZVPPall with added diffuse functions, and with no counterpoise correction. CCSD(T) is on restricted Hartree–Fock orbitals, with a frozen core and frozen natural orbitals, in x2c-TZVPPall, and MP2 adds the step to x2c-QZVPPall with diffuse functions, without extrapolating. Whatever the cluster leaves out, such as most of a molecule's binding by dispersion, stays the hybrid's. As a test of the cut, the change from r²SCAN+rVV10 to ωB97M-V in the reaction energy differs by 0.06 eV between cluster and slab, or 2% of that value.", "zero_point_terms": "They are harmonic, from the vibrations of 10 atoms at and around the reacting bonds, with all the others held. Each is for r²SCAN+rVV10's own states, and needn't suit a method whose value is between others."}, "known_errors": ["This sort of step hasn't been checked against measurements. Where 17 of our saddles' energies from the gas were set against experiments, mostly for small molecules on silicon and metals, r²SCAN+rVV10 was off by 0.38 eV on average (70% of their mean size), and too low in 16. On the same structures the error was 0.30 eV (55%) in rev-vdW-DF2, 0.28 eV (51%) in RPBE.", "In 94 random steps of this kind, a second search with two to four times the tries found a path more than 0.1 eV lower, or one with no barrier, in 6, where barriers averaged 1.0 eV. Six slower ones hadn't ended, and neither search can find a mechanism that wasn't among its routes.", "On our structures, mostly of non-metals, VASP's single points repeated 133 of r²SCAN+rVV10's barriers to 0.008 eV on average (1% of their mean size), and 159 reaction energies to 0.012 eV (1%). A finer k-mesh moved such values by under 0.01 eV on average (under 1%), and by 0.17 eV at most.", "Energies are electronic ones, extrapolated to no smearing, with no zero-point, thermal or entropy terms and no spin–orbit coupling. They hold for this slab and coverage, and the slab's size wasn't varied for this case."], "doubts": ["Some of these results are doubtful; see the notes after them."], "reacting_bonds": {"site_and_mechanism": "the Si atom enters the Si–H bond", "bonds_to_form": ["Si85–Si5", "Si85–H83"], "bonds_to_break": ["Si5–H83"]}, "outcome": "No barrier was found along this path. DFT followed it downhill to the reacted state. It starts 0.19 eV below the reactants apart, with the gas's nearest atom 3.0 Å from one of the surface's. The gas can also stay whole, as the adsorbed complex, and the barrier from that is unknown.", "values": [{"quantity": "barrier from the path's start to its end", "definition": "No saddle was found, in r²SCAN+rVV10. The other methods didn't test that.", "eV": {"r²SCAN+rVV10": 0.0}}, {"quantity": "adsorption energy", "definition": "The energy of the adsorbed complex less that of the reactants apart. It's negative where the gas binds. In that state H83–Si85 formed already, though none of the step's bonds has parted. Only places near the reacting sites were searched.", "eV": {"r²SCAN+rVV10": -1.18, "CCSD(T) on a cluster": -0.82, "HSE06-D3(BJ)": -1.22, "rev-vdW-DF2": -1.08, "RPBE": -0.64, "ωB97M-V": -0.84}, "agreement": "The slab's 4 methods with dispersion agree on the sign, and span 0.38 eV, or 32% of r²SCAN+rVV10's value. RPBE, without dispersion, has the same sign as r²SCAN+rVV10.", "zero_point_term_to_add_eV": {"r²SCAN+rVV10": 0.1}}, {"quantity": "reaction energy", "definition": "The energy of the path's end less that of the reactants apart. It's negative where the step releases energy. The product is the minimum in which this path ends, and may not be the lowest.", "eV": {"r²SCAN+rVV10": -2.89, "CCSD(T) on a cluster": -2.66, "HSE06-D3(BJ)": -2.95, "rev-vdW-DF2": -2.65, "RPBE": -2.28, "ωB97M-V": -2.6}, "agreement": "The slab's 4 methods with dispersion agree on the sign, and span 0.35 eV, or 12% of r²SCAN+rVV10's value. RPBE, without dispersion, has the same sign as r²SCAN+rVV10.", "zero_point_term_to_add_eV": {"r²SCAN+rVV10": 0.16}}], "states": {"about": "All of these are r²SCAN+rVV10's, unless a key names another method. An atom's number is its place in the cell, and a bonded neighbour is any atom within about 1.3 times the sum of the covalent radii, which at a saddle can be a mere contact. Energies count from the surface before the step, with any arriving gas far away. Stiff vibrations are the harmonic ones above 1300 cm⁻¹, of the atoms around the reacting bonds alone. Bader's charges are left out where their basins were doubtful, and on a slab with covalent bonds between like atoms, where their signs can mislead. Löwdin's are on another scale, and are too positive by the electrons that their orbitals miss, as their mean shows. A slab's gap and edges are those of the whole thin slab at its k-points, surface states and underside included, so they aren't the material's own. Those points omit Γ, so they can overstate even the slab's gap, and serve only to compare states. Where a molecule has no bound empty level, its LUMO is a state of its box. The dipole is the whole cell's, and is positive where its positive end is on top.", "in_order": [{"state": "the surface before the step", "is": "a minimum", "lengths_Å": {"Si5–H83": 1.5}, "stiff_vibrations_per_cm": [2146, 2147, 2152], "bonded_neighbours_Å": {"Si5": "H83 1.50, Si2 2.34, Si3 2.34, Si17 2.35", "H83": "Si5 1.50"}, "loewdin_charges_e": {"Si5": 0.14, "H83": -0.05, "mean of all atoms": 0.04}, "gap_eV": {"r²SCAN+rVV10": 2.07, "HSE06-D3(BJ)": 2.5}, "band_edges_from_the_vacuum_eV": {"r²SCAN+rVV10": {"highest_filled": -5.29, "lowest_empty": -3.23}, "HSE06-D3(BJ)": {"highest_filled": -5.52, "lowest_empty": -3.02}}, "dipole_e_Å": 0.0}, {"state": "the arriving gas", "is": "a molecule of SiH₂", "stiff_vibrations_per_cm": [2040, 2044], "bonded_neighbours_Å": {"Si85": "H87 1.52, H86 1.52"}, "loewdin_charges_e": {"Si85": 0.29, "mean of all atoms": 0.05}, "homo_lumo_gap_eV": {"r²SCAN+rVV10": 2.58, "HSE06-D3(BJ)": 3.01}}, {"state": "the adsorbed complex", "is": "a minimum off the path, the lowest that was found with the gas whole, which may lie at another site", "energy_eV": -1.18, "lengths_Å": {"Si85–H83": 1.56, "Si85–Si5": 2.65}, "stiff_vibrations_per_cm": [1856, 2093, 2118, 2153, 2155], "bonded_neighbours_Å": {"Si5": "H83 1.80, Si2 2.33, Si3 2.34, Si17 2.37, Si85 2.65", "H83": "Si85 1.56, Si5 1.80", "Si85": "H87 1.51, H86 1.51, H83 1.56, Si5 2.65"}, "loewdin_charges_e": {"Si5": 0.23, "H83": -0.05, "Si85": 0.14, "mean of all atoms": 0.04}, "gap_eV": {"r²SCAN+rVV10": 2.03, "HSE06-D3(BJ)": 2.46}, "dipole_e_Å": -0.08}, {"state": "the path's start", "is": "no minimum, but the point from which DFT's free relaxation began, as the potential's search placed it", "energy_eV": -0.19, "lengths_Å": {"Si85–Si5": 4.02, "Si85–H83": 2.99, "Si5–H83": 1.51}}, {"state": "the path's end", "is": "a minimum", "energy_eV": -2.89, "lengths_Å": {"Si85–Si5": 2.36, "Si85–H83": 1.48, "Si5–H83": 3.28}, "stiff_vibrations_per_cm": [2144, 2146, 2193, 2200, 2240], "bonded_neighbours_Å": {"Si5": "Si2 2.35, Si3 2.35, Si17 2.36, Si85 2.36", "H83": "Si85 1.48", "Si85": "H83 1.48, H87 1.49, H86 1.49, Si5 2.36"}, "loewdin_charges_e": {"Si5": -0.01, "H83": -0.07, "Si85": 0.41, "mean of all atoms": 0.04}, "gap_eV": {"r²SCAN+rVV10": 2.05, "HSE06-D3(BJ)": 2.49}, "dipole_e_Å": -0.01}]}, "structures": {"about": "Positions in Å of the reacting groups and the atoms that hold them, with the vacuum along +z. The slab is periodic in its plane, so two bonded atoms may be printed a cell apart. The minima and saddles are r²SCAN+rVV10's.", "the path's start": "Si2 3.83 1.35 14.90; Si3 7.69 1.36 14.90; Si5 5.76 2.68 14.93; Si17 5.76 4.07 13.01; H83 5.75 3.51 16.20; Si85 5.46 2.33 18.93; H86 6.71 3.16 19.22; H87 4.56 3.53 19.18", "the path's end": "Si2 3.85 1.35 14.86; Si3 7.68 1.35 14.86; Si5 5.77 2.70 14.91; Si17 5.77 4.09 13.00; H83 5.78 5.14 17.12; Si85 5.76 3.66 17.07; H86 6.94 3.14 17.80; H87 4.53 3.19 17.77"}, "notes_on_the_results": {"doubts": ["The single point of the arriving gas has a force of 0.24 eV/Å, where the run that made its structure had 0.01."]}, "run_times": ["relaxations with the learned potential PET-MAD and D3(BJ) (84 atoms): 15 s on 8 vCPUs (Intel Xeon).", "search for the step's paths with the learned potential PET-MAD and D3(BJ) (87 atoms): 1,371 s on 16 vCPUs (AMD EPYC).", "r²SCAN+rVV10 relaxation in our DFT code, with the learned potential PET-MAD choosing the steps, 3 runs (84 to 87 atoms): 29 to 103 s each on 16 vCPUs (AMD EPYC).", "r²SCAN+rVV10 single point in our DFT code, with a search for lower electronic states, 5 runs (84 to 87 atoms): 43 to 392 s each on 16 vCPUs (AMD EPYC).", "r²SCAN+rVV10 relaxation of a molecule in our DFT code, with the learned potential PET-MAD choosing the steps (3 atoms): 16 s on 8 vCPUs (AMD EPYC).", "r²SCAN+rVV10 single point of a molecule in our DFT code, with a search for lower electronic states (3 atoms): 55 s on 8 vCPUs (AMD EPYC).", "r²SCAN+rVV10 search for saddles and their ends in our DFT code, with the learned potential PET-MAD choosing the steps (87 atoms): 195 s on 16 vCPUs (AMD EPYC).", "rev-vdW-DF2 single point of a molecule in our DFT code, with a search for lower electronic states (3 atoms): 14 s on 8 vCPUs (AMD EPYC).", "RPBE single point of a molecule in our DFT code, with a search for lower electronic states (3 atoms): 8 s on 8 vCPUs (AMD EPYC).", "HSE06-D3(BJ) single point of a molecule in our DFT code, with a search for lower electronic states (3 atoms): 20 s on 8 vCPUs (AMD EPYC).", "ωB97M-V single point of a molecule in our DFT code, with a search for lower electronic states (3 atoms): 45 s on 8 vCPUs (AMD EPYC).", "rev-vdW-DF2 single point in our DFT code, with a search for lower electronic states (84 atoms): 37 s on 16 vCPUs (AMD EPYC).", "RPBE single point in our DFT code, with a search for lower electronic states (84 atoms): 26 s on 16 vCPUs (AMD EPYC).", "HSE06-D3(BJ) single point in our DFT code, with a search for lower electronic states (84 atoms): 14 s on one H200.", "ωB97M-V single point in our DFT code, with a search for lower electronic states (84 atoms): 33 s on one H200.", "rev-vdW-DF2 single points on 2 structures in our DFT code, with a search for lower electronic states (87 atoms): 84 s on 16 vCPUs (AMD EPYC).", "RPBE single points on 2 structures in our DFT code, with a search for lower electronic states (87 atoms): 74 s on 16 vCPUs (AMD EPYC).", "HSE06-D3(BJ) single points on 2 structures in our DFT code, with a search for lower electronic states (87 atoms): 24 s on one H200.", "ωB97M-V single points on 2 structures in our DFT code, with a search for lower electronic states (87 atoms): 74 s on one H200.", "r²SCAN+rVV10 force constants by finite differences in our DFT code, 3 runs (84 to 87 atoms): 274 to 398 s each on 16 vCPUs (AMD EPYC).", "r²SCAN+rVV10 force constants by finite differences in our DFT code (3 atoms): 43 s on 8 vCPUs (AMD EPYC).", "single points of a molecule or a capped cluster in HSE06-D3(BJ), ωB97M-V, r²SCAN+rVV10, in a triple-zeta basis, in our DFT code, 4 runs (3 to 17 atoms): 4 to 14 s each on 8 vCPUs (AMD EPYC).", "CCSD(T) of a molecule or a capped cluster in a triple-zeta basis, with MP2 in a quadruple-zeta one, in our DFT code, 4 runs (3 to 17 atoms): 5 to 113 s each on 8 vCPUs (AMD EPYC)."]}